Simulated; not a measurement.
{"formula": "HfTi2", "space_group": "Cmcm", "property": "relaxed structure and formation energy", "method": {"name": "r²SCAN", "program": "dft", "known_error": "On alloys and other crystals with few anions or none in our tests, it missed measured formation enthalpies by 0.05 eV per atom and volumes by 1.5% on average. Its competing phases and elements may have used any of our builds. Put on one zero, their energies agreed within 0.13 meV per atom in nine of ten, but about one magnetic run in fifty ended in another state."}, "notes": ["A learned potential took the relaxation's first steps, and DFT finished it. No distortion of lower symmetry was looked for, except any that an order of spins or orbitals brings, so the crystal may be unstable against one.", "The values with spin–orbit coupling rest on a further run, with no atom moved. All the others leave it out.", "The hull is built from a list of measured and predicted phases of these elements, in the same method. Most of those were relaxed by a learned potential and then loosely by DFT, which in a few left the potential's cell as it was.", "In our tests the cohesive energies of 22 transition metals missed by 0.4 eV per atom on average, and a compound carries its elements' errors in proportion.", "The states at the Fermi level are averaged over about 0.1 eV.", "A label such as Ti1 counts that element's sites, in the structure's order.", "The formation energy is relative to hcp Hf and ω-Ti (lower in r²SCAN than its usual form)."], "caution": "Some of these results are doubtful; see the notes after them.", "values": {"formation_energy_eV_per_atom": 0.038, "energy_above_hull_meV_per_atom": 55, "cohesive_energy_eV_per_atom": 5.21, "band_gap_eV": 0.0, "states_at_fermi_level_per_eV_per_atom": 0.88, "unenhanced_sommerfeld_coefficient_mJ_per_K2_per_mol_of_atoms": 2.07, "density_g_per_cm3": 7.99, "volume_Å3_per_atom": 19.01, "magnetic_order": "none", "formation_energy_with_spin_orbit_eV_per_atom": 0.035, "band_gap_with_spin_orbit_eV": 0.0, "states_at_fermi_level_with_spin_orbit_per_eV_per_atom": 0.88, "dimensions_of_bonding": 3, "is_polar": false, "nearest_neighbours_Å": {"Ti–Ti": 2.89, "Hf–Ti": 2.96}, "neighbours": {"Hf": "8 Ti (4 at 2.96, 2 at 3.02 and 2 at 3.18 Å) and 4 Hf at 3.05 Å [anticuboctahedron]", "Ti1": "6 Ti (2 at 2.89, 2 at 2.94 and 2 at 3.05 Å) and 6 Hf (4 at 2.96 and 2 at 3.18 Å) [anticuboctahedron]", "Ti2": "10 Ti at 2.89 to 3.05 Å and 2 Hf at 3.02 Å [anticuboctahedron]"}, "lowest_mixture_of_other_formulas": [{"formula": "Ti", "share_of_atoms": 0.667}, {"formula": "Hf", "share_of_atoms": 0.333}], "energy_above_that_mixture_meV_per_atom": 38}, "structure": {"cell": {"a": 3.054, "b": 15.689, "c": 4.76}, "sites": [["Hf", "4c", 0, 0.0606, 0.25], ["Ti", "4c", 0, 0.3832, 0.25], ["Ti", "4c", 0, 0.7265, 0.25]], "relaxed_in": "r²SCAN", "before_relaxation": {"source": "a calculated one from the Open Quantum Materials Database", "space_group": "Cmcm", "cell": {"a": 3.053, "b": 15.638, "c": 4.744}, "sites": [["Hf", "4c", 0, 0.0615, 0.25], ["Ti", "4c", 0, 0.3824, 0.25], ["Ti", "4c", 0, 0.7276, 0.25]]}}, "notes_on_the_results": {"notes": ["The crystal lies 55 meV per atom above another structure of this formula, one from OQMD in space group P6/mmm. That structure has a formation energy of −0.017 eV per atom and 19.1 Å³ per atom, and is listed with 3 atoms in its primitive cell. On its own mesh of k-points, that structure's gap is zero in r²SCAN.", "No lower state came from starting with parallel or opposed spins."]}, "run_times": {"relaxation_and_ground_state": ["The learned potential PET-MAD, first guess at the structure, which DFT may not use (6 atoms): 12 s on 4 vCPUs (AMD EPYC).", "r²SCAN single point, 13 runs (6 atoms): from 11 s (336 k-points, light settings) to 41 s (336 k-points, spin-polarised, light settings) on 4 vCPUs (Intel Xeon), summing to 5.8 min.", "r²SCAN single point, 2 runs (spin-polarised, light settings): 16 s (12 atoms, 168 k-points) and 25 s (24 atoms, 84 k-points) on 16 vCPUs (AMD EPYC).", "r²SCAN relaxation (6 atoms, 336 k-points, 5 steps): 25 s on 4 vCPUs (Intel Xeon).", "r²SCAN relaxation (6 atoms, 972 k-points, 4 steps): 16 s on 16 vCPUs (Intel Xeon).", "r²SCAN single point with band energies (6 atoms, 400 k-points, bands at 319 k-points): 8 s on 16 vCPUs (Intel Xeon).", "r²SCAN single point with density of states (6 atoms, 200 k-points, 1,600-point k-mesh for the density of states): 21 s on 4 vCPUs (Intel Xeon).", "r²SCAN+SOC single point with density of states (6 atoms, 200 k-points, 1,600-point k-mesh for the density of states): 22 s on 16 vCPUs (Intel Xeon).", "Together these used 50 vCPU-minutes."]}}